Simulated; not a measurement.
{"formula": "ZrO2", "space_group": "Pnma", "property": "refractive index and optical absorption", "method": {"name": "r²SCAN by independent particles, moved to HSE06's gap, without excitons, local fields, phonons or spin–orbit coupling", "program": "dft", "known_error": "In our tests on 54 crystals with direct gaps over 1.2 eV, it missed the refractive index measured below the gap by 3% on average, while Abbe numbers were about a quarter too high, and absorption near the edge was often only half the measured."}, "notes": ["Coordinates of k are in the reciprocal axes of the conventional cell.", "The remaining notes are on the crystal's structure and ground state.", "A real form can lie above another if it is made at high pressure or temperature. DFT can also misrank two forms, as r²SCAN puts rutile above anatase, and hcp Co above bcc.", "The gap in r²SCAN is typically 20 to 30% too narrow, by our tests."], "structure": {"cell": {"a": 7.677, "b": 3.446, "c": 5.418}, "sites": [["Zr", "4c", 0.1693, 0.25, 0.1446], ["O", "4c", 0.3565, 0.25, 0.8703], ["O", "4c", 0.3901, 0.25, 0.392]], "relaxed_in": "r²SCAN", "starting_structure": "a calculated one from the Alexandria database"}, "values": {"refractive_index_at_long_wavelengths": 2.09, "electronic_permittivity": 4.37, "refractive_index_at_589_nm": 2.13, "refractive_index_at_589_nm_by_polarisation": {"along a": 2.11, "along b": 2.14, "along c": 2.13}, "birefringence_at_long_wavelengths": 0.034, "birefringence_at_589_nm": 0.035, "abbe_number": 42, "onset_of_direct_absorption_at_1_per_μm_eV": 6.1, "onset_above_band_gap_eV": 0.29, "onset_of_direct_absorption_at_10_per_μm_eV": 6.26, "direct_absorption_at_589_nm_per_μm": 0, "efficiency_of_an_ideal_solar_cell_0.5_μm_thick_by_direct_absorption_percent": 0.0}, "measured": ["Measured on ZrO2 (phase not stated): electronic permittivity 4.8 (from refractive index squared).", "Measured on ZrO2 (cubic, Fm-3m): refractive index 2.16.", "Measured on ZrO2 (phase not stated): refractive index 2.19.", "Measured on ZrO2 (phase not stated): refractive index 2.14 (at 760 nm).", "Measured on ZrO2 (phase not stated): refractive index 2.13.", "Measured on ZrO2 (phase not stated): refractive index 2.2 (average index).", "Measured on ZrO2 (phase not stated): refractive index 2.1 (at 633 nm).", "Measured on ZrO2 (phase not stated): refractive index 2.17.", "Measured on ZrO2 (phase not stated): refractive index 2.05 (at 525 nm, approximate, for 500-550 nm).", "Measured on ZrO2 (cubic, Fm-3m): refractive index 2.18 (at 589 nm, cubic zirconia).", "Measured on ZrO2 (baddeleyite, P21/c): size of the birefringence 0.07 (greatest minus least index).", "Measured on ZrO2 (phase not stated): size of the birefringence 0.07."], "ground_state": {"method": "r²SCAN", "program": "dft", "energy_above_hull_meV_per_atom": 27, "magnetic_order": "none"}, "notes_on_the_results": {"notes": ["Every transition is moved up by 1.13 eV, which makes the least direct gap 5.95 eV, as in HSE06. The band gap in HSE06 is 5.80 eV, and without phonons nothing is absorbed between the two.", "The transition across r²SCAN's least direct gap, at a point near k = (0, 0.35, 0), is forbidden or nearly so: its Kane energy 2|p|²/m is under 0.01 eV. The first transition at that point whose mean Kane energy is 1 eV or more lies 1.43 eV higher.", "Some polarisation reaches 1 per μm at 6.03 eV, and at 6.12 eV all of them do, a spread of 0.09 eV. By axis, it is first reached at 6.12 eV along a, 6.12 eV along b and 6.03 eV along c.", "Up to 13 eV, the mean ε₂, smoothed, has a peak of 9.7 at 10.5 eV.", "The onsets share the error of HSE06's gap. In our tests on crystals other than halides to which it gave 4 to 6 eV, HSE06 missed 14 measured band gaps by 0.4 eV on average, nearly always too narrow, and 28 edges of absorption by as much, either way.", "The remaining notes are on the crystal's structure and ground state.", "The crystal lies 27 meV per atom above another structure of this formula, a measured one (COD 2300296) in space group P2_1/c."]}, "run_times": {"this_property": ["HSE06 single point with band energies (12 atoms, 54 k-points, bands at 10 k-points): 23 s on 16 vCPUs (AMD EPYC).", "r²SCAN single point with independent-particle optics, 2 runs (12 atoms, 120 k-points): 12 s (1 k-point for the optics, 42 empty bands) and 3.7 min (54 empty bands) on 4 vCPUs (AMD EPYC).", "Together these used 22 vCPU-minutes."]}}